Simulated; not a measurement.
{"series": "Permittivity and gap: perovskite AScO₃, as a (110) film at −2% biaxial strain", "what_changes": "A", "about": "These values are gathered from the members' own records, and the series may have further members that aren't given here. A pair of members is compared in the methods that have both. The methods disagree on it if two put it in opposite orders, each by more than any stated margin, and it's otherwise too close to tell if one is within that margin. Signs are counted likewise. A percentage is null where the mean size is within the margin. Agreement between methods doesn't show that they're right.", "quantities": [{"quantity": "1000 over the static permittivity normal to the film", "methods_and_checks": ["DFT in VASP at 0 K, in small ordered cells, from structures that the learned potential PET-MAD proposed. Each functional has its own relaxations. A ferroelectric cell's permittivity is that of one frozen domain. So a dopant or strain that makes it more polar can lower it here, and yet raise it at room temperature, by bringing the Curie point nearer. No such permittivity has a check against measurements. Of the checks against measurements that bear on such cells, r²SCAN+rVV10 passed 2 and missed 1, as the members' records say."], "members": [{"member": "Gd", "r²SCAN+rVV10": 45.8, "PBEsol": 43.4, "LDA": 46.2}, {"member": "La", "r²SCAN+rVV10": 36.5, "PBEsol": 34.9, "LDA": 37.0}], "agreement": {"margin": 0.5, "all methods": {"on_each_member's_sign": {"agree": 2, "disagree": 0}, "on_each_pair's_order": {"agree": 1, "disagree": 0}}, "PBEsol against r²SCAN+rVV10": {"on_each_member's_sign": {"agree": 2, "disagree": 0}, "on_each_pair's_order": {"agree": 1, "disagree": 0}, "mean_difference": -2.0, "mean_absolute_difference_as_percent_of_the_mean_size": 4.9, "mean_absolute_difference_in_changes_between_members_as_percent_of_their_mean_size": 8.6}, "LDA against r²SCAN+rVV10": {"on_each_member's_sign": {"agree": 2, "disagree": 0}, "on_each_pair's_order": {"agree": 1, "disagree": 0}, "mean_difference": 0.45, "mean_absolute_difference_as_percent_of_the_mean_size": 1.1, "mean_absolute_difference_in_changes_between_members_as_percent_of_their_mean_size": 1.1}}}, {"quantity": "1000 over the mean static permittivity", "methods_and_checks": ["DFT in VASP at 0 K, in small ordered cells, from structures that the learned potential PET-MAD proposed. Each functional has its own relaxations. A ferroelectric cell's permittivity is that of one frozen domain. So a dopant or strain that makes it more polar can lower it here, and yet raise it at room temperature, by bringing the Curie point nearer. No such permittivity has a check against measurements. Of the checks against measurements that bear on such cells, r²SCAN+rVV10 passed 2 and missed 1, as the members' records say."], "members": [{"member": "Gd", "r²SCAN+rVV10": 41.0, "PBEsol": 38.4, "LDA": 41.5}, {"member": "La", "r²SCAN+rVV10": 37.0, "PBEsol": 34.5, "LDA": 36.6}], "agreement": {"margin": 0.5, "all methods": {"on_each_member's_sign": {"agree": 2, "disagree": 0}, "on_each_pair's_order": {"agree": 1, "disagree": 0}}, "PBEsol against r²SCAN+rVV10": {"on_each_member's_sign": {"agree": 2, "disagree": 0}, "on_each_pair's_order": {"agree": 1, "disagree": 0}, "mean_difference": -2.55, "mean_absolute_difference_as_percent_of_the_mean_size": 6.5, "mean_absolute_difference_in_changes_between_members_as_percent_of_their_mean_size": 2.5}, "LDA against r²SCAN+rVV10": {"on_each_member's_sign": {"agree": 2, "disagree": 0}, "on_each_pair's_order": {"agree": 1, "disagree": 0}, "mean_difference": 0.05, "mean_absolute_difference_as_percent_of_the_mean_size": 1.2, "mean_absolute_difference_in_changes_between_members_as_percent_of_their_mean_size": 22.5}}}, {"quantity": "the permittivity between fields of ±1 MV/cm normal to the film", "methods_and_checks": ["DFT in VASP at 0 K, in small ordered cells, from structures that the learned potential PET-MAD proposed. Each functional has its own relaxations. For such cells it has no check against measurements."], "members": [{"member": "Gd", "r²SCAN+rVV10": 21.8, "PBEsol": 22.9, "LDA": 21.6}, {"member": "La", "r²SCAN+rVV10": 27.3, "PBEsol": 28.7, "LDA": 27.2}], "agreement": {"margin": 0.8, "all methods": {"on_each_member's_sign": {"agree": 2, "disagree": 0}, "on_each_pair's_order": {"agree": 1, "disagree": 0}}, "PBEsol against r²SCAN+rVV10": {"on_each_member's_sign": {"agree": 2, "disagree": 0}, "on_each_pair's_order": {"agree": 1, "disagree": 0}, "mean_difference": 1.25, "mean_absolute_difference_as_percent_of_the_mean_size": 5.1, "mean_absolute_difference_in_changes_between_members_as_percent_of_their_mean_size": 5.5}, "LDA against r²SCAN+rVV10": {"on_each_member's_sign": {"agree": 2, "disagree": 0}, "on_each_pair's_order": {"agree": 1, "disagree": 0}, "mean_difference": -0.15, "mean_absolute_difference_as_percent_of_the_mean_size": 0.6, "mean_absolute_difference_in_changes_between_members_as_percent_of_their_mean_size": 1.8}}}, {"quantity": "the gap, in eV", "methods_and_checks": ["DFT in VASP at 0 K, in small ordered cells, from structures that the learned potential PET-MAD proposed. Each functional has its own relaxations, but for the hybrids and any G₀W₀, which are on the r²SCAN+rVV10 structures. Of the checks against measurements that bear on such cells, HSE06 passed 1 and missed none, as the members' records say."], "members": [{"member": "Gd", "r²SCAN+rVV10": 4.93, "PBEsol": 4.36, "LDA": 4.34, "HSE06": 6.21, "dielectric-dependent hybrid": 6.51}, {"member": "La", "r²SCAN+rVV10": 4.49, "PBEsol": 3.89, "LDA": 3.86, "HSE06": 5.86, "dielectric-dependent hybrid": 6.05}], "agreement": {"margin": 0.02, "all methods": {"on_each_member's_sign": {"agree": 2, "disagree": 0}, "on_each_pair's_order": {"agree": 1, "disagree": 0}}, "PBEsol against r²SCAN+rVV10": {"on_each_member's_sign": {"agree": 2, "disagree": 0}, "on_each_pair's_order": {"agree": 1, "disagree": 0}, "mean_difference": -0.585, "mean_absolute_difference_as_percent_of_the_mean_size": 12.4, "mean_absolute_difference_in_changes_between_members_as_percent_of_their_mean_size": 6.8}, "LDA against r²SCAN+rVV10": {"on_each_member's_sign": {"agree": 2, "disagree": 0}, "on_each_pair's_order": {"agree": 1, "disagree": 0}, "mean_difference": -0.61, "mean_absolute_difference_as_percent_of_the_mean_size": 13.0, "mean_absolute_difference_in_changes_between_members_as_percent_of_their_mean_size": 9.1}, "HSE06 against r²SCAN+rVV10": {"on_each_member's_sign": {"agree": 2, "disagree": 0}, "on_each_pair's_order": {"agree": 1, "disagree": 0}, "mean_difference": 1.33, "mean_absolute_difference_as_percent_of_the_mean_size": 28.1, "mean_absolute_difference_in_changes_between_members_as_percent_of_their_mean_size": 20.5}, "dielectric-dependent hybrid against r²SCAN+rVV10": {"on_each_member's_sign": {"agree": 2, "disagree": 0}, "on_each_pair's_order": {"agree": 1, "disagree": 0}, "mean_difference": 1.57, "mean_absolute_difference_as_percent_of_the_mean_size": 33.3, "mean_absolute_difference_in_changes_between_members_as_percent_of_their_mean_size": 4.5}}}]}